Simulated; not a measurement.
{"formula": "TlPbI3", "space_group": "Cmcm", "property": "an insulator's gap by self-consistent GW, the same whatever the starting functional", "method": {"name": "QSGW, starting from the crystal as relaxed in r²SCAN+rVV10", "program": "VASP 6.6.1; our DFT code", "as_run": ["QSGW, by VASP on top of our DFT code's G₀W₀, on the structure that r²SCAN+rVV10 relaxed in our DFT code, without spin–orbit coupling or phonons. Starting from HSE06, the levels and orbitals are iterated in both G and the screening."], "by_quantity": ["band gap, least direct gap: QSGW"], "in_general": "Quasiparticle self-consistent GW iterates the levels and orbitals until they reproduce themselves, so it doesn't depend on the starting functional. Its screening lacks the attraction between electrons and holes and is too weak, so its gaps were 0.55 eV wider than measured ones on average over 154 crystals (Großmann and colleagues, 2025). Spin–orbit coupling and phonons, which both narrow gaps, are left out. Our DFT code calculates the first step and VASP the further cycles. Our own scripts extrapolate the first step in plane waves and k-points, add the cycles' change, corrected for their coarse mesh, and interpolate onto denser bands."}, "notes": ["QSGW, by VASP on top of our DFT code's G₀W₀, on the structure that r²SCAN+rVV10 relaxed in our DFT code, without spin–orbit coupling or phonons. Starting from HSE06, the levels and orbitals are iterated in both G and the screening."], "values": {"band_gap_by_QSGW_in_eV": 3.87, "least_direct_gap_by_QSGW_in_eV": 3.87}, "structure": {"cell": {"a": 4.617, "b": 14.915, "c": 11.796}, "sites": [["Tl", "4c", 0, 0.2473, 0.25], ["Pb", "4a", 0, 0, 0], ["I", "4c", 0, 0.919, 0.25], ["I", "8f", 0, 0.356, 0.5583]], "relaxed_in": "r²SCAN+rVV10", "starting_structure": "a measured one from the Crystallography Open Database"}, "notes_on_the_results": {"notes": ["Band gap by QSGW: 3.87 eV, direct, at the zone-boundary point k = (0, 1, 0). Other k-points, in another valley or along a flat band, lie so near an edge in energy that whether the gap is direct is too close to tell. Taken at face value, the valence band is 0.03 eV lower at a point near k = (0.33, 0, 0) than at the zone-boundary point k = (0, 1, 0). Here k is in the reciprocal axes of the conventional cell.", "Between the two edge states HSE06 gives a gap of 2.80 eV, one step of GW from it gives 3.44 and QSGW gives 3.87.", "Spin–orbit coupling narrows r²SCAN's gap by 0.81 eV, which isn't included."], "on_the_method": {"caveats": ["The numerical error is about ±0.09 eV, its largest part from the first step's extrapolations."], "uncertainty_of_the_calculation": {"band gap": "0.09 eV"}}}, "run_times": {"this_calculation": ["Our DFT code, G₀W₀@HSE06 quasiparticle energies with their ground state (10 atoms, 6 k-points, 1,000 bands, 100 eV screening cutoff): 3.3 min on 4 vCPUs (AMD EPYC).", "Our DFT code, G₀W₀@HSE06 quasiparticle energies with their ground state (10 atoms, 12 k-points, 1,000 bands, 100 eV screening cutoff): 46 s on 16 vCPUs (Intel Xeon).", "Our DFT code, G₀W₀@r²SCAN quasiparticle energies with their ground state, 2 runs (10 atoms, 4 k-points): 56 s (1,000 bands, 100 eV screening cutoff) and 92 s (1,086 bands, 105 eV screening cutoff) on 4 vCPUs (AMD EPYC).", "Our DFT code, G₀W₀@r²SCAN quasiparticle energies with their ground state (10 atoms, 4 k-points, 2,049 bands, 165 eV screening cutoff): 51 s on 16 vCPUs (AMD EPYC).", "Our DFT code, G₀W₀@r²SCAN quasiparticle energies with their ground state (10 atoms, 4 k-points, 3,960 bands, 260 eV screening cutoff): 91 s on 60 vCPUs (AMD EPYC).", "Our DFT code, r²SCAN+rVV10 single point with band energies (10 atoms, 24 k-points, bands at 4 k-points): 19 s on 4 vCPUs (AMD EPYC).", "Our DFT code, r²SCAN single point, 2 runs (10 atoms): 16 s (24 k-points) and 33 s (96 k-points) on 4 vCPUs (AMD EPYC).", "Our DFT code, r²SCAN single point with band energies, 2 runs (10 atoms, 24 k-points): 17 s (bands at 4 k-points) and 40 s (bands at 49 k-points) on 4 vCPUs (AMD EPYC).", "Our DFT code, r²SCAN+SOC single point with band energies (10 atoms, 24 k-points, with a search for the band edges over many further k-points): 29 s on 16 vCPUs (AMD EPYC)."]}}